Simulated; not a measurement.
{"formula": "Ra3MnO5", "space_group": "I4/mcm", "property": "Bader charges", "method": {"name": "r²SCAN+U (U = 1.7 eV on Mn), with Bader's analysis of the density", "program": "our DFT code", "known_error": "In our tests on over 100 crystals, our DFT code's and VASP's mean charges of an element differed by 0.01 e in the median, and by about 0.3 e at most, in perchlorates, where our DFT code's match a calculation with all the electrons."}, "notes": ["Sites are numbered by element in the order of the structure's list, and are given only where an element's atoms differ by 0.05 e or more.", "A Bader charge is not an oxidation state: in a salt it's usually smaller, and in an alloy it also counts how the atoms share the space.", "Our own script averages the atoms' charges, and gives any maximum of the density on a bond between two like atoms of a non-metal or metalloid to those atoms.", "The values leave out spin–orbit coupling.", "The remaining notes are on the crystal's structure and ground state.", "Nearly all the compounds of Ra from which the hull is built are copies of like elements' compounds, so a missing competing phase is likelier than usual.", "In our tests on oxides, the gap in r²SCAN with a U missed measured ones by 0.5 eV on average, and was about as often too wide as too narrow.", "r²SCAN+U can choose the wrong magnetic order, or give one to a crystal that really has none."], "structure": {"cell": {"a": 7.462, "c": 12.147}, "sites": [["Ra", "4a", 0, 0, 0.25], ["Ra", "8h", 0.179, 0.679, 0], ["Mn", "4b", 0, 0.5, 0.25], ["O", "4c", 0, 0, 0], ["O", "16l", 0.1271, 0.6271, 0.3463]], "relaxed_in": "r²SCAN+U (U = 1.7 eV on Mn)", "starting_structure": "a guess, made by putting other elements into another crystal's structure, with its cell estimated from like compounds, by learned potentials and a fit to DFT's volumes"}, "values": {"mean_charges_e": {"Ra": 1.59, "Mn": 1.79, "O": -1.31}, "charges_of_unlike_sites_e": {"O1": -1.5, "O2": -1.27}, "mean_basin_volumes_Å3": {"Ra": 26.8, "Mn": 8.8, "O": 15.9}}, "ground_state": {"method": "r²SCAN+U", "program": "our DFT code", "energy_above_hull_meV_per_atom": 34, "magnetic_order": "antiferromagnetic"}, "run_times": {"this_property": ["Our DFT code, r²SCAN+U single point with Bader charges (18 atoms, 5×5×5 k-mesh, spin-polarised): 60 s on 16 vCPUs (Intel Xeon)."]}}